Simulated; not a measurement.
{"fragment": "CH3CH(CH3)NH2", "formula": "C3H9N", "face": "Ni₂Al₃(10-11)", "about": "Part of a network of reactions for the thermal atomic layer deposition of Ni2Al3 on itself. The slab was cut from the crystal at rev-vdW-DF2's lattice (a = 4.023, c = 4.895 Å), and is 8.5 Å thick, with its lowest 56% of atoms held and Al outermost. In rev-vdW-DF2 it had the lowest surface energy of 27 endings of 9 low-index faces that aren't polar, each in its smallest cell, at chemical potentials midway between those of the film's equilibria with its two neighbouring solids. In rev-vdW-DF2's tests of this slab with Cl, CO and an adatom, a finer k-mesh than the energies' moved an energy of adsorption by up to 0.01 eV (0.9%), a wider cell (where the site was the same) by 0.01 eV (0.9%), and more held layers by 0.04 eV (2.9%), where the percentages are of those energies' mean size.", "method": "Plane-wave PAW DFT. rev-vdW-DF2 made the structures and vibrations, from starts that learned potentials proposed, and r²SCAN+rVV10, optB88-vdW and RPBE are single points on those structures. optB88-vdW is close kin to rev-vdW-DF2, so their agreement shows little, and RPBE has no dispersion, so it binds large fragments too weakly. A star marks what is adsorbed. Each fragment is alone in its cell on a clean face, where a film that grows is crowded and rough. Energies are electronic, with no zero-point energy unless they say so. The slab is Al60Ni30, with its lowest 50 atoms held, in a cell of 1.21 nm² by 27.5 Å, with a dipole correction. Its k-mesh is 2×2 shifted for structures and 3×3 for energies, which are extrapolated from a Gaussian smearing of 0.2 eV. Each energy had a search for lower electronic states. rev-vdW-DF2's also tested for a magnet, and the other methods have spin only where it found one. Free molecules and solids were relaxed in rev-vdW-DF2 too, in cells and meshes of their own, and each method has one cutoff for them and the slab. Atoms count as bonded within 1.22 times the sum of their covalent radii plus 0.1 Å, and hollows of different stacking aren't told apart. Wavenumbers are with the slab held still, so by the reduced mass the stretch of a bond to one of its atoms is too low, by up to about half where that atom is much the lighter.", "search": "The learned potential PET-MAD relaxed 112 starts, which were made by docking it at random sites. It then tried 64 changes to the lowest. Another learned potential relaxed 144 more starts. DFT relaxed 5 of the proposed structures.", "known_errors": ["Against 9 binding energies of H, O and small molecules on Ru, Rh and Ir, derived from measurements, the mean absolute error was 0.33 eV (29% of the mean size) in rev-vdW-DF2, 0.49 (43%) in r²SCAN+rVV10, 0.33 (29%) in optB88-vdW and 0.29 (25%) in RPBE. In rev-vdW-DF2, all of them were too strong. RPBE's error is mostly that of NH₃ and two alkanes, which it binds too weakly or not at all. In rev-vdW-DF2, 7 differences between them of over 0.2 eV (0.61 on average) were 25% off, and 100% had the right sign. So rev-vdW-DF2 missed our pass mark (0.2 eV and 25%, with differences under 50% off and 85% right in sign). Trends between faces are barely tested. No measured case had a halogen, a precursor or a large ligand, or was on Mo or a compound.", "A random 75 early fragments were searched again, about three times as hard and from another seed. In rev-vdW-DF2 that found a state over 0.1 eV lower (3% of a mean formation energy) in 6 of them, by at most 0.8 eV. The larger ones among them had had about 50 to 65 starts on PET-MAD, where later ones have 112."], "adsorption_energy_eV": {"reaction": "CH3CH(CH3)NH2(g) → CH3CH(CH3)NH2*", "rev-vdW-DF2": -1.36, "r²SCAN+rVV10": -1.45, "optB88-vdW": -1.4, "RPBE": -0.7, "range": "0.75 eV, 61% of their mean size (0.09 eV without RPBE)", "signs": "agree"}, "formation_energy_eV": {"reaction": "3 CH4(g) + NH3(g) → CH3CH(CH3)NH2* + 3 H2(g)", "rev-vdW-DF2": 0.72, "r²SCAN+rVV10": 0.89, "optB88-vdW": 0.68, "RPBE": 1.86, "range": "1.18 eV, 114% of their mean size (0.21 eV without RPBE)", "signs": "agree"}, "desorption": {"about": "Whole, by detailed balance with an ideal gas, assuming that every collision sticks with no barrier, on 15 sites a nm². It may react sooner. The adsorbate's atoms vibrate harmonically on a rigid slab, with imaginary modes and those under 50 cm⁻¹ raised to that, which understates the entropy of what is loosely bound.", "°C": [200, 300, 400], "rev-vdW-DF2_zero_point_change_on_adsorbing_eV": 0.06, "free_energy_of_adsorption_at_10_Pa_eV": {"rev-vdW-DF2": [-0.06, 0.2, 0.45], "r²SCAN+rVV10": [-0.15, 0.11, 0.36], "optB88-vdW": [-0.1, 0.16, 0.41], "RPBE": [0.6, 0.85, 1.11]}, "log10_rate_constant_per_s": {"rev-vdW-DF2": [3.4, 5.7, 7.3], "r²SCAN+rVV10": [2.5, 4.9, 6.6], "optB88-vdW": [3.0, 5.4, 7.0], "RPBE": [10.4, 11.5, 12.2], "range": [7.9, 6.6, 5.6], "range_without_RPBE": [0.9, 0.8, 0.7]}}, "in_rev-vdW-DF2": {"bonded": "N to 1 Al", "bonds_to_the_slab_Å": {"N11–Al(s)": [2.07]}, "own_bonds_Å": {"C1–C5": 1.52, "C5–C7": 1.52, "C5–N11": 1.5}, "bader_charge_e": -0.13, "bader_charges_e": {"C1": 0.02, "C5": 0.3, "C7": 0.01, "N11": -1.19}, "work_function_eV": {"clean": 3.87, "with_it": 3.1}, "largest_move_of_a_slab_atom_Å": 0.26, "wavenumbers_cm-1": "35 46 67 102 139 216 231 285 368 390 510 595 798 905 924 935 1031 1059 1147 1174 1216 1326 1343 1356 1375 1429 1434 1448 1453 1544 2900 2923 2930 2986 2996 3012 3019 3221 3334", "structure_Å": "C1 0.00 0.00 4.18; H2 0.43 0.91 3.74; H3 -0.83 0.30 4.83; H4 0.76 -0.49 4.81; C5 -0.50 -0.95 3.10; H6 -1.24 -0.42 2.47; C7 -1.12 -2.22 3.66; H8 -2.00 -1.97 4.27; H9 -1.44 -2.89 2.85; H10 -0.40 -2.75 4.30; N11 0.62 -1.32 2.16; H12 1.15 -2.11 2.55; H13 1.29 -0.53 2.11; Al(s) 0.29 -1.70 0.15"}, "run_times": ["a search for a fragment's poses with the learned potential PET-MAD (103 atoms): 901 s on 16 vCPUs (AMD EPYC).", "relaxations with a learned potential, and not DFT (103 atoms): 25 s on one shared H100.", "rev-vdW-DF2 relaxation of a slab, 6 runs (90 to 103 atoms): 31 to 1,127 s each on 16 vCPUs (AMD EPYC, Intel Xeon).", "rev-vdW-DF2 single point on a slab, with a search for lower electronic states, 3 runs (90 to 103 atoms): 22 to 867 s each on 16 vCPUs (AMD EPYC, Intel Xeon).", "r²SCAN+rVV10 single point on a slab, with a search for lower electronic states, 2 runs (90 to 103 atoms): 209 to 419 s each on 16 vCPUs (Intel Xeon).", "optB88-vdW single point on a slab, with a search for lower electronic states, 2 runs (90 to 103 atoms): 111 to 123 s each on 16 vCPUs (Intel Xeon).", "RPBE single point on a slab, with a search for lower electronic states, 2 runs (90 to 103 atoms): 45 to 205 s each on 16 vCPUs (AMD EPYC, Intel Xeon).", "rev-vdW-DF2 force constants of an adsorbate by finite differences in the DFT code, 3 runs (103 atoms): 385 to 1,529 s each on 16 vCPUs (AMD EPYC, Intel Xeon)."]}